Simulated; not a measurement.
{"formula": "ZrTa2Ir2Ga2", "space_group": "R-3m", "property": "Mössbauer parameters", "of": {"nucleus": "193Ir"}, "method": {"name": "r²SCAN", "program": "dft", "known_error": "These runs use's own PAW data, which differ from the ground state's."}, "notes": ["Spin–orbit coupling is left out, which can move the gradients at and beside Ta and Ir. In our tests it moved some heavy elements' by next to nothing, and Bi's in Bi₂Se₃ by over half."], "structure": {"cell": {"a": 4.322, "c": 23.597}, "sites": [["Zr", "3a", 0, 0, 0], ["Ta", "6c", 0, 0, 0.1268], ["Ir", "6c", 0, 0, 0.2372], ["Ga", "6c", 0, 0, 0.396]], "relaxed_in": "r²SCAN", "starting_structure": "a calculated one from the Alexandria database"}, "values": {"sites": {"Ir": {"isomer_shift_mm_per_s": 1.86, "quadrupole_splitting_mm_per_s": 1.42, "Vzz_1e21_V_per_m2": 9.18, "asymmetry": 0, "Vzz_axis": "along c (towards a neighbouring Ta)"}}}, "ground_state": {"method": "r²SCAN", "program": "dft", "energy_above_hull_meV_per_atom": 79, "magnetic_order": "none"}, "notes_on_the_results": {"notes": ["The parameters are for atoms at rest. Velocities are for the γ ray of 73 keV. The splitting has the sign of eQVzz, for the ground level's tabulated quadrupole moment Q of +751 mb (Stone, IAEA, INDC(NDS)-0833, 2021).", "By Löwdin's projections in the DFT code, Ir's d orbitals hold 7.84 electrons, and dxy + dx²−y² − (dxz + dyz)/2 − dz² is −0.02, with z along the axis of Vzz. These counts move charge from anions to cations, so they compare only between sites with like neighbours, and to about 0.03 electron. A positive imbalance makes Vzz more positive, but uneven p orbitals, which aren't counted, often outweigh it.", "The isomer shift is against Ir metal, from the density at the nucleus by a straight line that is fitted to the measured shifts of 7 sites. So few sites make the known error itself unsure, and five of them are complex ions, which we calculated in salts of our own choice."]}, "run_times": {"this_property": ["r²SCAN single point with electric field gradients (7 atoms, 3,200 k-points): 2.3 min on 4 vCPUs (Intel Xeon).", "r²SCAN single point with electric field gradients on a coarser k-mesh as a check (7 atoms, 1,728 k-points): 54 s on 4 vCPUs (Intel Xeon).", "r²SCAN single point (7 atoms, 864 k-points): 20 s on 4 vCPUs (AMD EPYC).", "Together these used 14 vCPU-minutes."]}}